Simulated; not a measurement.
{"formula": "Cu2FeSiS4", "space_group": "Pmn2_1", "property": "surface energy and band edges", "of": {"face": "(1 1 0)", "termination": "FeS, with CuS at 0.38 Å beneath it as cut"}, "method": {"name": "r²SCAN on a slab", "program": "dft", "known_error": "Magnets with a gap are untested, and on ten faces of other crystals ionisation energies were on average 0.8 eV too low in r²SCAN and 0.4 eV off in HSE06, and up to 1.7 and 1.1 too low."}, "notes": ["The slab was started in the crystal's magnetic order, and no other was tried at the face.", "The moments are sizes, for each element's outermost atoms, however deep those lie. Each is within a sphere whose radius is about 0.4 of its atom's shortest bond, so a change in that bond at the face changes the value by that alone.", "The cut breaks 6.7 Cu–S (2.29 to 2.30 Å) and 3.4 Fe–S (2.35 Å) bonds per nm², for the two new faces together.", "The slab's atoms weren't shaken in DFT, so any distortion that orders the orbitals at the face may have been missed. In our tests with a U on six faces whose ions have a choice of orbitals, shaking lowered two surface energies, by 12 and 23%.", "The slab is bare and stoichiometric. A learned potential (PET-OMat) chose its cut and starting positions, from which r²SCAN relaxed it, with its middle held. A reconstruction may have been missed.", "The remaining notes are on the crystal's structure and ground state.", "r²SCAN can choose the wrong magnetic order, or give one to a crystal that really has none."], "caution": "The crystal's structure or ground state is in some doubt; see the notes after the results.", "structure": {"cell": {"a": 7.388, "b": 6.343, "c": 6.108}, "sites": [["Cu", "4b", 0.2483, 0.1738, 0], ["Fe", "2a", 0, 0.3441, 0.488], ["Si", "2a", 0, 0.6705, 0.9897], ["S", "2a", 0, 0.3521, 0.8716], ["S", "2a", 0, 0.6788, 0.3421], ["S", "4b", 0.2371, 0.8321, 0.8726]], "relaxed_in": "r²SCAN", "starting_structure": "a calculated one from the Materials Project", "slab": {"atoms": 160, "thickness_A": 24.1, "surface_cell": {"a": 9.74, "b": 12.22, "gamma": 90.0}}}, "values": {"surface_energy_J_per_m2": 0.38, "ionisation_energy_eV": 5.15, "electron_affinity_eV": 4.25, "gap_at_face_eV": 0.9, "tensile_surface_stress_averaged_over_directions_N_per_m": -0.2, "outer_atoms_move_out_from_slab_middle_A": {"S": 0.11, "Fe": -0.65}, "moment_within_spheres_of_topmost_atoms_μB": {"Fe": 3.24}, "their_moment_within_spheres_in_the_crystal_μB": {"Fe": 3.21}}, "ground_state": {"method": "r²SCAN", "program": "dft", "energy_above_hull_meV_per_atom": 0, "magnetic_order": "antiferromagnetic"}, "notes_on_the_results": {"notes": ["A calculation of the band edges in HSE06 failed.", "The remaining notes are on the crystal's structure and ground state.", "Without a U, the gap in r²SCAN of a compound with moments on an open d shell can be several times too narrow."]}, "run_times": {"this_property": ["The learned potential PET-OMat, first guess at the structure, which DFT may not use (32 atoms): 7 s on 4 vCPUs (Intel Xeon).", "The learned potential PET-OMat, screening and relaxations of candidate slabs, 5 runs: from 12 s (at most 96 atoms) to 8.3 min (at most 195 atoms, 7 faces) on 16 vCPUs, summing to 14 min.", "r²SCAN relaxation in a fixed cell, 5 runs (spin-polarised, cell with vacuum): from 3.0 min (64 atoms, 9 k-points, 5 steps) to 13 min (128 atoms, 4 k-points, 6 steps) on 16 vCPUs (AMD EPYC), summing to 38 min.", "r²SCAN relaxation in a fixed cell, 3 runs (spin-polarised, cell with vacuum): from 7.2 min (160 atoms, 6 k-points, 5 steps) to 9.3 min (192 atoms, 4 k-points, 6 steps) on 32 vCPUs (AMD EPYC), summing to 25 min.", "r²SCAN single point, 10 runs (spin-polarised): from 30 s (64 atoms, 4 k-points, cell with vacuum) to 8.6 min (128 atoms, 6 k-points, cell with vacuum) on 16 vCPUs (AMD EPYC), summing to 34 min.", "r²SCAN single point, 3 runs (spin-polarised, cell with vacuum): from 8.8 min (160 atoms, 9 k-points) to 9.7 min (192 atoms, 6 k-points) on 32 vCPUs (AMD EPYC), summing to 28 min.", "r²SCAN single point with band energies, 3 runs (spin-polarised): from 16 s (32 atoms, 16 k-points, bands at 1 k-point) to 6.8 min (96 atoms, 9 k-points, bands at 14 k-points, cell with vacuum) on 16 vCPUs (AMD EPYC), summing to 7.5 min.", "r²SCAN single point with band energies, 3 runs (bands at 14 k-points, spin-polarised, cell with vacuum): from 16 min (160 atoms, 9 k-points) to 21 min (192 atoms, 6 k-points) on 32 vCPUs (AMD EPYC), summing to 57 min.", "HSE06 single point with band energies (32 atoms, 16 k-points, bands at 3 k-points, spin-polarised): 2.6 min on 32 vCPUs (AMD EPYC).", "HSE06 single point (64 atoms, 4 k-points, spin-polarised, cell with vacuum): 91 min on 32 vCPUs (AMD EPYC).", "HSE06 single point, out of memory (96 atoms, 4 k-points, spin-polarised, cell with vacuum): 26 s on 16 vCPUs (AMD EPYC).", "Together these used 134 vCPU-hours.", "These runs were for 4 cuts of its faces together."]}}